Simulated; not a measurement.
{"formula": "LuAlO3", "space_group": "Imma", "property": "surface energy and band edges", "of": {"face": "(1 3 2)", "terminations": ["half a plane of O, with O at 0.79 Å, Al at 0.93 Å and Lu at 1.42 Å beneath it as cut", "O, with Lu at 0.63 Å, 2 O at 0.87 Å, Al at 0.98 Å, half a plane of O at 1.12 Å and Lu at 1.34 Å beneath it as cut"]}, "method": {"name": "r²SCAN on a slab", "program": "dft"}, "notes": ["The cut isn't flat, but goes round some atoms.", "The cut breaks 11.9 Al–O (1.87 to 1.92 Å) and 11.9 Lu–O (2.17 to 2.66 Å) bonds per nm², for the two new faces together.", "The slab's two sides differ, so its energy and stress are their means, and any pair of numbers is in the order of the terminations.", "The slab is bare and stoichiometric. A learned potential (PET-OMat) chose its cut.", "The remaining notes are on the crystal's structure and ground state.", "The gap in r²SCAN is typically 20 to 30% too narrow, by our tests."], "caution": "Some of these results are doubtful; see the notes after them.", "values": {"mean_surface_energy_J_per_m2": null, "ionisation_energy_eV": null, "electron_affinity_eV": null}, "structure": {"cell": {"a": 5.167, "b": 7.413, "c": 5.179}, "sites": [["Lu", "4e", 0, 0.25, 0.48], ["Al", "4a", 0, 0, 0], ["O", "4e", 0, 0.25, 0.8997], ["O", "8g", 0.25, 0.0557, 0.25]], "relaxed_in": "r²SCAN", "starting_structure": "a guess, made by putting other elements into another crystal's structure, and relaxing or resizing it with learned potentials", "slab": {"atoms": 100, "thickness_A": 16.9, "surface_cell": {"a": 5.21, "b": 11.56, "gamma": 77.2}}}, "ground_state": {"method": "r²SCAN", "program": "dft", "energy_above_hull_meV_per_atom": 57, "magnetic_order": "none"}, "notes_on_the_results": {"notes": ["As cut, the slab has an electric field inside, from a polar cut or from charge that passes between its sides, and it wasn't relaxed. Another termination of this face needn't have one. Such a field tilts a slab's levels, and makes its energy depend on its thickness. So its figures are unreliable, and none is given as a value.", "The remaining notes are on the crystal's structure and ground state.", "Another structure of this formula, one from the Materials Project in space group Pnma, lies 50 meV per atom below the crystal."], "on_the_method": {"known_error": "None applies, since it gives no value."}}, "run_times": {"this_property": ["The learned potential PET-OMat, first guess at the structure, which DFT may not use (10 atoms): 10 s on 4 vCPUs (AMD EPYC).", "The learned potential PET-OMat, screening and relaxations of candidate slabs, 4 runs (at most 128 atoms): from 71 s (1 face) to 5.8 min (12 faces) on 16 vCPUs, summing to 12 min.", "r²SCAN relaxation in a fixed cell, 6 runs (cell with vacuum): from 15 s (40 atoms, 12 k-points, 5 steps) to 2.9 min (100 atoms, 4 k-points, 7 steps) on 16 vCPUs, summing to 8.4 min.", "r²SCAN single point, 19 runs: from 14 s (20 atoms, 88 k-points) to 16 min (100 atoms, 66 k-points, cell with vacuum) on 16 vCPUs, summing to 53 min.", "r²SCAN single point, 6 runs: from 11 s (10 atoms, 132 k-points) to 34 s (10 atoms, 120 k-points) on 4 vCPUs (Intel Xeon), summing to 2.0 min.", "r²SCAN single point with band energies, 3 runs (cell with vacuum): from 45 s (60 atoms, 12 k-points, bands at 29 k-points) to 4.4 min (160 atoms, 8 k-points, bands at 18 k-points) on 16 vCPUs (AMD EPYC), summing to 8.4 min.", "r²SCAN single point with band energies, 2 runs (10 atoms, bands at 1 k-point): 6 s (48 k-points) and 10 s (4×4×4 k-mesh) on 4 vCPUs (Intel Xeon).", "HSE06 single point with band energies (10 atoms, 48 k-points, bands at 1 k-point): 12 s on 16 vCPUs (Intel Xeon).", "HSE06 single point, 3 runs (cell with vacuum): from 44 s (40 atoms, 6 k-points) to 3.6 min (100 atoms, 4 k-points) on 16 vCPUs, summing to 7.1 min.", "Together these used 24 vCPU-hours.", "These runs were for 6 cuts of its faces together."]}}